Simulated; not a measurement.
{"formula": "RaYCuCoO5", "space_group": "P4/nmm", "property": "Bader charges", "method": {"name": "r²SCAN+U (U = 3 eV on Cu and 2.3 eV on Co), with Bader's analysis of the density", "program": "our DFT code", "known_error": "In our tests on over 100 crystals, our DFT code's and VASP's mean charges of an element differed by 0.01 e in the median, and by about 0.3 e at most, in perchlorates, where our DFT code's match a calculation with all the electrons."}, "notes": ["Sites are numbered by element in the order of the structure's list, and are given only where an element's atoms differ by 0.05 e or more.", "A Bader charge is not an oxidation state: in a salt it's usually smaller, and in an alloy it also counts how the atoms share the space.", "Our own script averages the atoms' charges, and gives any maximum of the density on a bond between two like atoms of a non-metal or metalloid to those atoms.", "The values leave out spin–orbit coupling.", "The remaining notes are on the crystal's structure and ground state.", "Nearly all the compounds of Ra from which the hull is built are copies of like elements' compounds, so a missing competing phase is likelier than usual.", "In our tests on ten oxides and oxychlorides of divalent Cu, the gap in r²SCAN with a U missed measured ones by 0.4 eV on average, and was from 1.0 too narrow to 0.4 too wide.", "r²SCAN+U can choose the wrong magnetic order, or give one to a crystal that really has none.", "Where Cu is beyond divalent, the gap and the moments can be false: r²SCAN with a U gave both to LaCuO₃, whose films are paramagnetic metals (Wang et al., arXiv:2504.07369, 2025)."], "values": {"mean_charges_e": {"Ra": 1.62, "Y": 2.25, "Cu": 1.09, "Co": 1.58, "O": -1.31}, "charges_of_unlike_sites_e": {"O1": -1.25, "O2": -1.32}, "mean_basin_volumes_Å3": {"Ra": 24.2, "Y": 12.0, "Cu": 10.3, "Co": 8.5, "O": 12.5}}, "structure": {"origin_choice": 2, "cell": {"a": 5.52, "c": 7.694}, "sites": [["Ra", "2a", 0.75, 0.25, 0], ["Y", "2b", 0.75, 0.25, 0.5], ["Cu", "2c", 0.25, 0.25, 0.2939], ["Co", "2c", 0.25, 0.25, 0.7442], ["O", "2c", 0.25, 0.25, 0.9762], ["O", "8j", 0.0017, 0.0017, 0.6822]], "relaxed_in": "r²SCAN+U (U = 3 eV on Cu and 2.3 eV on Co)", "starting_structure": "a guess, made by putting other elements into another crystal's structure, with its cell estimated from like compounds, by learned potentials and a fit to DFT's volumes"}, "ground_state": {"method": "r²SCAN+U", "program": "our DFT code", "energy_above_hull_meV_per_atom": 15, "magnetic_order": "antiferromagnetic"}, "notes_on_the_results": {"notes": ["The remaining notes are on the crystal's structure and ground state.", "Another structure of this formula, one built by analogy with a form of BaYCuCoO₅, in space group P4mm, lies 6 meV per atom below the crystal."]}, "run_times": {"this_property": ["Our DFT code, r²SCAN+U single point with Bader charges (36 atoms, 100 k-points, spin-polarised): 55 s on 16 vCPUs (Intel Xeon)."]}}